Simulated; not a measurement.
{"formula": "HfPdZn11", "space_group": "C2/m", "property": "orbital make-up of the electronic states", "method": {"name": "r²SCAN, with Löwdin's projections of the states", "program": "our DFT code", "known_error": "In our tests on 61 crystals, our DFT code and VASP agreed within 0.05 eV on a centre and 1 point on a share nine times in ten, but another choice of orbitals often changes a share by 10 to 60% of itself, and typically moves a centre by 0.1 eV, or by 0.3 for an early metal's d and 0.7 for a metal's p."}, "notes": ["Our DFT code projects the states on free atoms' orbitals, made orthogonal by Löwdin's method, and our own script averages over energy, so counts and shares are approximate.", "A shell's centre is the mean energy of the middle 80% of its filled states, over all its element's atoms, and its marks are the means around their 10% and 90% points. Its count includes its share of the bonds, so a formally empty shell has one too.", "In our tests against measurement (in arXiv:1505.05245 and arXiv:2007.11150), r²SCAN put the d states of Zn and Cd 1.6 to 3.2 eV too high.", "Energies are from the Fermi level, and states are counted down to −12 eV, or −17 for Hf 5d and Zn 3d. A shell may have gaps between its marks, so its centre is a mean and needn't be a level. Weight in a distant band can pull a mark far out, and the centre too.", "Densities of states are of both spins, and are converged to about 5%, except beside narrow peaks and in dips. Those at the Fermi level are averaged over about 0.1 eV, so beside a steep edge they take in its tail.", "These states are calculated without spin–orbit coupling, which would split Hf 5d."], "caution": "Some of these results are doubtful; see the notes after them.", "values": {"filled_shells": {"Hf 5d": {"electrons_per_atom": 3.8, "centre_eV": -1.96, "lower_mark_eV": -6.4, "upper_mark_eV": -0.3}, "Pd 4d": {"electrons_per_atom": 9.6, "centre_eV": -3.69, "lower_mark_eV": -5.9, "upper_mark_eV": -2.1}, "Zn 3d": {"electrons_per_atom": 10.0, "centre_eV": -7.74, "lower_mark_eV": -8.5, "upper_mark_eV": -7.1}}, "states_at_the_fermi_level_per_eV_per_atom": 0.25, "mean_states_per_eV_per_atom_in_ranges_from_the_fermi_level": {"−1.5 to 0 eV": 0.36, "−0.3 to 0 eV": 0.33, "0 to 0.3 eV": 0.22, "0 to 1.5 eV": 0.22}, "shares_at_the_fermi_level_percent": {"Hf 5d": 31, "Pd 4d": 5, "Zn 3d": 2, "the rest": 61}, "states_at_the_fermi_level_per_eV_per_atom_of_its_element": {"Hf 5d": 0.99, "Pd 4d": 0.17, "Zn 3d": 0.007}}, "structure": {"cell": {"a": 5.06, "b": 12.245, "c": 6.626, "beta": 112.21}, "sites": [["Hf", "2a", 0, 0, 0], ["Pd", "2c", 0, 0, 0.5], ["Zn", "2d", 0, 0.5, 0.5], ["Zn", "4e", 0.25, 0.25, 0], ["Zn", "8j", 0.1007, 0.3942, 0.2095], ["Zn", "8j", 0.1687, 0.1748, 0.3502]], "relaxed_in": "r²SCAN", "starting_structure": "a calculated one from the Alexandria database"}, "ground_state": {"method": "r²SCAN", "program": "our DFT code", "energy_above_hull_meV_per_atom": 31, "magnetic_order": "none"}, "notes_on_the_results": {"notes": ["Within 1.5 eV of the Fermi level the density of states, per eV and atom and averaged over about 0.1 eV, is highest (0.40) at −1.45 eV. Within 1.5 eV of the Fermi level it is lowest (0.16) at +1.40 eV.", "The rest of the states lies in shells that aren't named, such as most elements' outer s, or in no orbital, as between the atoms. At the Fermi level it is so large that the named shells are a poor description. Most metals' empty p shells aren't projected on, so their neighbours' counts and shares take in part of that weight."]}, "run_times": {"this_property": ["Our DFT code, r²SCAN single point with density of states (13 atoms, 384 k-points, 2,475-point k-mesh for the density of states): 81 s on 16 vCPUs (AMD EPYC)."]}}